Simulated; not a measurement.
{"formula": "YScCTe", "space_group": "P-6m2", "property": "optical response and colour of a metal", "method": {"name": "r²SCAN", "program": "dft", "known_error": "In our tests on 21 metals, its reflectance near 633 nm missed the measured one by 4 percentage points in the median, but by 19 to 28 in copper, TiN and AuAl₂, and in an earlier test by 38 in VN."}, "notes": ["The spectrum is that of independent particles, without local fields or spin–orbit coupling. The free electrons' damping isn't calculated, but taken as 0.1 eV. The transitions between bands are smeared by 0.1 eV, and their lifetimes, which would smooth peaks and dips, are left out.", "A reflectance is a flat surface's at normal incidence, and the colour is that of its mirror reflection in daylight. They and ε are means over polarisations. The film is free-standing and has that mean ε, and the sunlight is AM1.5G. The sphere is far smaller than the wavelength, and a value for a range is a mean over photon energy. The dip is the lowest clear local minimum from 390 to 750 nm, and its place is only rough.", "The lowest plasmon is taken as the first energy at which ε₁ rises through zero with an ε₂ under 2, or under 5 if that zero is sharp. The strongest peak of energy loss can lie far higher."], "structure": {"cell": {"a": 3.732, "c": 13.505}, "sites": [["Y", "2g", 0, 0, 0.3348], ["Sc", "2h", "1/3", "2/3", 0.1503], ["C", "2i", "2/3", "1/3", 0.2378], ["Te", "1a", 0, 0, 0], ["Te", "1d", "1/3", "2/3", 0.5]], "relaxed_in": "r²SCAN", "starting_structure": "a calculated one from the Open Quantum Materials Database"}, "values": {"unscreened_plasma_energy_of_free_electrons_eV": 1.99, "least_unscreened_plasma_energy_over_polarisations_eV": 1.01, "polarisation_of_plasmon_and_onset": "across c", "lowest_plasmon_eV": 0.63, "interband_onset_eV": null, "width_of_clear_window_above_plasmon_eV": 0.0, "reflectance_percent": {"450 nm": 28, "550 nm": 41, "633 nm": 39, "650 nm": 39}, "permittivity_at_633_nm": {"ε1": 11, "ε2": 11}, "dip_in_reflectance": {"wavelength_nm": 460, "reflectance_percent": 28}, "interband_ε2": {"0.5 eV": 4.5, "0.75 eV": 1.0, "1 eV": 5.8, "1.25 eV": 7.6, "1.5 eV": 9.6, "2 eV": 11, "3 eV": 6.9, "5 eV": 8.6}, "colour_CIELAB": {"L*": 68, "a*": -3, "b*": 13, "C*": 13}, "sunlight_absorbed_by_an_opaque_piece_percent": 63, "daylight_through_a_10_nm_film_percent": 36, "width_of_hyperbolic_range_eV": 0.0, "absorption_of_a_small_sphere_in_water_um2_per_um3": {"400 to 700 nm": 13, "700 to 1350 nm": 3.8}, "mean_interband_ε2_from_800_to_2500_nm": 5.4}, "ground_state": {"method": "r²SCAN", "program": "dft", "energy_above_hull_meV_per_atom": 65, "magnetic_order": "none"}, "notes_on_the_results": {"notes": ["The free electrons' plasma energy is 1.99 eV (2.3 across c and 1.0 along c). The plasmon is given for light polarised across c, where the crystal conducts best. With the transitions between bands, the lowest plasmon lies at 0.63 eV, where that polarisation's ε₁ rises through zero and ε₂, with the free electrons' part, is 4.1. With such a loss a zero counts only if its width is under a fifth of its energy, and this one's width is 0.12 eV, which depends on the assumed damping. By axis, the lowest plasmons are: 0.63 eV across c and 0.41 eV along c.", "Up to 8 eV, the mean ε₂ of the transitions between bands has local peaks of 13 at 2.2 eV and 12 at 4.4 eV. For light polarised across c, the ε₂ of the transitions between bands is already over 1 at 0.3 eV, the lowest energy that is looked at, so no onset is given. It is over 1 at the plasmon, so no clear window, in which it would stay under 1, opens there.", "At 633 nm, by axis, ε is 6.3 + 9.6i across c and 19 + 14i along c. Depending on the polarisation, it reflects 35% across c and 46% along c, a contrast of 10 points by the unrounded values.", "Between 0.5 and 5 eV, a small sphere of it in water absorbs with its most prominent peak at 0.60 eV, where its cross-section for each volume is 8.1 μm² per μm³ and ε is −2.4 + 5.1i for the polarisation that absorbs most. By 5 eV that cross-section has risen further, to 45. The sphere's plasmon needs ε₁ near −3.5 and a small ε₂.", "From 6.53 eV to 6.96 eV, ε₁ is negative for one polarisation and positive for another, and that is the widest of several such stretches. But to count as hyperbolic it has to be larger in size than ε₂ in both, and no such range is 0.05 eV wide. Within that stretch it comes nearest at 6.58 eV, where ε is 0.36 + 6.7i across c and −0.46 + 8.4i along c."]}, "run_times": {"this_property": ["r²SCAN single point with independent-particle optics (8 atoms, 576 k-points, 110 bands, k·p interpolation between the k-points): 53 s on 4 vCPUs (Intel Xeon)."]}}